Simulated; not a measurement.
{"formula": "Ca2Mn9O13", "space_group": "P-1", "property": "band gap", "method": {"name": "HSE06, without phonons or spin–orbit coupling", "program": "dft", "known_error": "In our tests HSE06 left no gap in two magnets that are measured to have one of about 1 eV or more."}, "notes": ["The calculation keeps the crystal's symmetry, so it could miss a gap that needs orbitals or charges to order, or atoms to pair.", "The remaining notes are on the crystal's structure and ground state.", "r²SCAN+U can choose the wrong magnetic order, or give one to a crystal that really has none.", "With a U, an order of the d orbitals can distort a crystal far more than it really does."], "caution": "The crystal's structure or ground state is in some doubt; see the notes after the results.", "values": {"sizes_of_the_largest_moments_within_atomic_spheres_μB": {"Mn": 4.19}}, "structure": {"cell": {"a": 3.124, "b": 5.254, "c": 16.964, "alpha": 98.11, "beta": 91.27, "gamma": 102.93}, "sites": [["Ca", "2i", 0.2137, 0.5509, 0.2711], ["Mn", "1a", 0, 0, 0], ["Mn", "2i", 0.1611, 0.2995, 0.5402], ["Mn", "2i", 0.2858, 0.5084, 0.9196], ["Mn", "2i", 0.452, 0.011, 0.1695], ["Mn", "2i", 0.4905, 0.8875, 0.6229], ["O", "1f", 0.5, 0, 0.5], ["O", "2i", 0.0468, 0.2457, 0.1131], ["O", "2i", 0.1415, 0.1785, 0.6418], ["O", "2i", 0.1761, 0.2733, 0.8232], ["O", "2i", 0.1822, 0.4064, 0.4315], ["O", "2i", 0.3925, 0.7236, 0.0291], ["O", "2i", 0.4168, 0.764, 0.7254]], "relaxed_in": "r²SCAN+U (U = 1.7 eV on Mn)", "starting_structure": "a calculated one from the Materials Project"}, "ground_state": {"method": "r²SCAN+U", "program": "dft", "energy_above_hull_meV_per_atom": 40, "band_gap_eV": 0.0, "magnetic_order": "antiferromagnetic", "kind_of_order_is_decided_in_this_method": false}, "notes_on_the_results": {"notes": ["The remaining notes are on the crystal's structure and ground state.", "The crystal's relaxation began in space group C2/m with 24 atoms in the primitive cell, and didn't keep that symmetry.", "The crystal comes out as a metal with its U, which suits insulators: a U favours moments, and an order of charges or orbitals that would open a gap can be missed."]}, "run_times": {"this_property": ["HSE06 single point with band energies, 2 runs (48 atoms, 24 k-points, bands at 7 k-points, spin-polarised): 1.9 to 2.6 min each on 32 vCPUs (AMD EPYC).", "PBEsol+U single point, 2 runs (48 atoms, 9 k-points, spin-polarised): 12 to 23 s each on 4 vCPUs (AMD EPYC).", "PBEsol+U search for the lowest filling of the orbitals (48 atoms, 9 k-points, spin-polarised, light settings): 51 s on 4 vCPUs (AMD EPYC).", "Together these used 2.5 vCPU-hours."]}}